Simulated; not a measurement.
{"formula": "Ni2SiO4", "space_group": "Pnma", "property": "relaxed structure and formation energy", "method": {"name": "r²SCAN+U (U = 2.4 eV on Ni)", "program": "dft", "known_error": "On oxides and halides with a U in our tests, it missed measured formation enthalpies by 0.03 eV per atom and volumes by 1% on average. Its competing phases and elements may have used one too. Put on one zero, their energies agreed within 0.13 meV per atom in nine of ten, but about one magnetic run in fifty ended in another state."}, "notes": ["A learned potential took the relaxation's first steps, and DFT finished it. No distortion of lower symmetry was looked for, except any that an order of spins or orbitals brings, so the crystal may be unstable against one.", "The hull is built from a list of measured and predicted phases of these elements, in the same method. Most of those were relaxed by a learned potential and then loosely by DFT, which in a few left the potential's cell as it was.", "The energies of the metals with a U, and of O₂, F₂ and Cl₂, each have a shift that is fitted to measured formation enthalpies.", "A label such as Ni1 counts that element's sites, in the structure's order.", "The formation energy is relative to Ni's fitted energy, diamond Si and O₂'s fitted energy.", "Its gap is called direct or indirect in the zone of the magnetic cell, which is twice as large as the crystal's primitive cell and folds its bands.", "In our tests on oxides of divalent Mn or Ni, the gap in r²SCAN with a U was mostly too narrow, by up to 1.8 eV.", "r²SCAN+U can choose the wrong magnetic order, or give one to a crystal that really has none."], "values": {"formation_energy_eV_per_atom": -2.05, "energy_above_hull_meV_per_atom": 0, "band_gap_eV": 3.88, "gap_is_direct": false, "least_direct_gap_eV": 3.89, "density_g_per_cm3": 4.89, "volume_Å3_per_atom": 10.15, "magnetic_order": "antiferromagnetic", "kind_of_order_is_decided_in_this_method": true, "net_moment_μB_per_formula_unit": 0.0, "dimensions_of_bonding": 3, "is_polar": false, "nearest_neighbours_Å": {"Si–O": 1.62, "Ni–O": 2.04}, "neighbours": {"Ni1": "6 O (4 at 2.07 and 2 at 2.11 Å) [NiO₆ octahedron, angles 76 to 104°]", "Ni2": "6 O at 2.04 to 2.17 Å [NiO₆ octahedron, angles 74 to 107°]", "Si": "4 O (1 at 1.62, 2 at 1.64 and 1 at 1.66 Å) [SiO₄ tetrahedron, angles 102 to 116°]", "O1": "1 Si at 1.66 Å and 3 Ni (1 at 2.04 and 2 at 2.07 Å)", "O2": "1 Si at 1.62 Å and 3 Ni (2 at 2.07 and 1 at 2.11 Å)", "O3": "1 Si at 1.64 Å and 3 Ni (1 at 2.06, 1 at 2.11 and 1 at 2.17 Å)"}, "shortest_distances_of_other_pairs_Å": {"Ni–Si": 2.68, "Ni–Ni": 2.96, "Si–Si": 3.59}, "lowest_mixture_of_other_formulas": [{"formula": "NiO", "space_group": "Fm-3m", "share_of_atoms": 0.571, "formation_energy_eV_per_atom": -1.234, "structure_is_from": "the Materials Project"}, {"formula": "SiO2", "space_group": "P3_221", "share_of_atoms": 0.429, "formation_energy_eV_per_atom": -3.12, "structure_is_from": "the Materials Project"}], "energy_above_that_mixture_meV_per_atom": -8}, "measured": ["Measured at 298 K: a = 10.118 Å, b = 5.913 Å and c = 4.726 Å (Lager and Meagher, American Mineralogist 63, 365, 1978; COD 9000630). The relaxed volume is 0.5% larger. In the measured cell, the relaxed fractional coordinates put every atom within 0.02 Å of its measured place.", "The measured magnetic order is antiferromagnetic, at 2 K, by neutron diffraction, on a powder (Colman et al., arXiv:0907.1366, 2009).", "The measured ordered moment of its Ni atoms is 2.08 μB, the larger of two sites' moments, at 2 K, by neutron diffraction, on a powder (Colman et al., arXiv:0907.1366, 2009).", "The measured Néel temperature is about 34 K (quoted by Colman et al., arXiv:0907.1366, 2009).", "The measured bulk modulus is 164.5 GPa, at room temperature, by Brillouin scattering, on a single crystal (quoted by Lin and Chen, European Journal of Mineralogy, 2011).", "The measured isotropic shear modulus is 79.5 GPa, at room temperature, by Brillouin scattering, on a single crystal (quoted by Lin and Chen, European Journal of Mineralogy, 2011). In a magnet, the spins and their domains can soften a measured modulus.", "The measured Debye temperature is 615 K, from the elastic constants, on a single crystal (assessed by Robie, USGS Open-File Report 88-663, 1988).", "The measured elastic constants include C₁₁ = 238 GPa, C₁₂ = 113 GPa, C₁₃ = 109 GPa, C₃₃ = 340 GPa, C₄₄ = 87 GPa and C₆₆ = 71 GPa, at 20 °C, by Brillouin spectroscopy, on a single crystal (Bass et al., Physics and Chemistry of Minerals, 1984). In a magnet, the spins and their domains can soften a measured modulus. In this crystal's measurements the axes have been renamed where needed, so that they should be the calculated cell's. The papers may name them otherwise.", "A real order can be non-collinear, or repeat over a longer distance than any of the few arrangements that are calculated.", "An ordered moment that is measured by neutrons includes the orbital part, and in an antiferromagnet is lowered by zero-point fluctuations of the spins, while a calculated one is the spin within a sphere.", "Measured: density 4.917 g/cm³ (olivine, 298 K, X-ray diffraction).", "Measured: density 4.914 g/cm³ (olivine, X-ray density).", "Measured: formation enthalpy -1400 kJ/mol (298 K, thermochemical tables).", "Measured: formation enthalpy -1397 kJ/mol (298 K).", "Measured: formation enthalpy -334.35 kcal/mol (298 K).", "Measured: volume 10.10 Å³/atom (298 K, diffraction).", "Measured: volume 10.11 Å³/atom (diffraction)."], "structure": {"cell": {"a": 10.14, "b": 5.92, "c": 4.735}, "sites": [["Ni", "4a", 0, 0, 0], ["Ni", "4c", 0.2268, 0.25, 0.4928], ["Si", "4c", 0.4058, 0.25, 0.9267], ["O", "4c", 0.055, 0.25, 0.7171], ["O", "4c", 0.4065, 0.25, 0.2682], ["O", "8d", 0.163, 0.5301, 0.2744]], "relaxed_in": "r²SCAN+U (U = 2.4 eV on Ni)", "before_relaxation": {"source": "a measured one from the Crystallography Open Database", "space_group": "Pnma", "cell": {"a": 10.118, "b": 5.913, "c": 4.726}, "sites": [["Ni", "4a", 0, 0, 0], ["Ni", "4c", 0.2262, 0.25, 0.4924], ["Si", "4c", 0.4056, 0.25, 0.9276], ["O", "4c", 0.0545, 0.25, 0.7197], ["O", "4c", 0.4065, 0.25, 0.2703], ["O", "8d", 0.1633, 0.531, 0.2754]]}}, "notes_on_the_results": {"notes": ["Through its 6 O, Ni1 shares edges with 4 Ni and 2 Si, and corners with 4 Ni (Ni–O–Ni 119 to 124°) and 2 Si. Through its 6 O, Ni2 shares edges with 2 Ni and 1 Si, and corners with 8 Ni (Ni–O–Ni 119 to 129°) and 4 Si. Through its 4 O, Si shares edges with 3 Ni, and corners with 6 Ni.", "Another structure of this formula, a measured one (COD 9005817) in space group Fd-3m, lies 2 meV per atom above the crystal, which counts as a tie, and its volume is about 8% smaller.", "The relaxed crystal is itself among the listed phases, one from the Materials Project, and the Materials Project or the COD lists a sample in its space group.", "Occupations of the d shells' natural orbitals, out of 1 for each spin, with U = 2.4 eV on Ni: Ni1, majority 1.00 × 5 and minority 1.00 × 2, 0.99, 0.16, 0.13; Ni2, majority 1.00 × 5 and minority 1.00 × 3, 0.13, 0.12."]}, "run_times": {"relaxation_and_ground_state": ["The learned potential PET-OMat, first guess at the structure, which DFT may not use (28 atoms): 11 s on 4 vCPUs (AMD EPYC).", "r²SCAN+U single point, 10 runs (28 atoms): from 8 s (36 k-points, light settings) to 1.8 min (144 k-points, spin-polarised) on 4 vCPUs, summing to 6.7 min.", "r²SCAN+U single point, 34 runs (spin-polarised): from 6 s (28 atoms, 36 k-points, light settings) to 56 s (56 atoms, 72 k-points) on 16 vCPUs, summing to 6.2 min.", "r²SCAN+U relaxation (28 atoms, 36 k-points, spin-polarised, 5 steps): 72 s on 4 vCPUs (Intel Xeon Platinum 8375C).", "r²SCAN+U single point with band energies, 2 runs (56 atoms, 72 k-points, spin-polarised): 6 s (bands at 25 k-points) and 7 s (bands at 55 k-points) on one H100 GPU.", "r²SCAN+U single point with band energies (56 atoms, 72 k-points, bands at 17 k-points, spin-polarised): 6.3 min on 4 vCPUs (Intel Xeon Platinum 8259CL).", "Together these used 2.6 vCPU-hours and 13 s of an H100."]}}